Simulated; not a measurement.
{"formula": "LaCuAgSn2", "space_group": "I-4m2", "property": "Bader charges", "method": {"name": "r²SCAN, with Bader's analysis of the density", "program": "our DFT code", "known_error": "In our tests on over 100 crystals, our DFT code's and VASP's mean charges of an element differed by 0.01 e in the median, and by about 0.3 e at most, in perchlorates, where our DFT code's match a calculation with all the electrons."}, "notes": ["A Bader charge is not an oxidation state: in a salt it's usually smaller, and in an alloy it also counts how the atoms share the space.", "Our own script averages the atoms' charges, and gives any maximum of the density on a bond between two like atoms of a non-metal or metalloid to those atoms.", "Electrons between the atoms, as in an electride, count as an atom's unless the density has a maximum there.", "The values leave out spin–orbit coupling."], "values": {"mean_charges_e": {"La": 1.51, "Cu": -0.23, "Ag": -0.47, "Sn": -0.41}, "mean_basin_volumes_Å3": {"La": 24.6, "Cu": 17.5, "Ag": 21.7, "Sn": 26.3}}, "structure": {"cell": {"a": 4.523, "c": 11.385}, "sites": [["La", "2a", 0, 0, 0], ["Cu", "2c", 0, 0.5, 0.25], ["Ag", "2d", 0, 0.5, 0.75], ["Sn", "4e", 0, 0, 0.377]], "relaxed_in": "r²SCAN", "starting_structure": "a calculated one from the Alexandria database"}, "ground_state": {"method": "r²SCAN", "program": "our DFT code", "energy_above_hull_meV_per_atom": 39, "magnetic_order": "none"}, "run_times": {"this_property": ["Our DFT code, r²SCAN single point with Bader charges (5 atoms, 864 k-points): 23 s on 4 vCPUs (AMD EPYC)."]}}